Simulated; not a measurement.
{"formula": "Pd5PtAg6", "space_group": "Immm", "property": "orbital make-up of the electronic states", "method": {"name": "r²SCAN, with Löwdin's projections of the states", "program": "our DFT code", "known_error": "In our tests on 61 crystals, our DFT code and VASP agreed within 0.05 eV on a centre and 1 point on a share nine times in ten, but another choice of orbitals often changes a share by 10 to 60% of itself, and typically moves a centre by 0.1 eV, or by 0.3 for an early metal's d and 0.7 for a metal's p."}, "notes": ["Our DFT code projects the states on free atoms' orbitals, made orthogonal by Löwdin's method, and our own script averages over energy, so counts and shares are approximate.", "A shell's centre is the mean energy of the middle 80% of its filled states, over all its element's atoms, and its marks are the means around their 10% and 90% points. Its count includes its share of the bonds, so a formally empty shell has one too.", "Energies are from the Fermi level, and states are counted down to −12 eV. A shell may have gaps between its marks, so its centre is a mean and needn't be a level. Weight in a distant band can pull a mark far out, and the centre too.", "Densities of states are of both spins, and are converged to about 5%, except beside narrow peaks and in dips. Those at the Fermi level are averaged over about 0.1 eV, so beside a steep edge they take in its tail.", "The rest of the states lies in shells that aren't named, such as most elements' outer s, or in no orbital, as between the atoms. Most metals' empty p shells aren't projected on, so their neighbours' counts and shares take in part of that weight.", "These states are calculated without spin–orbit coupling, which would split Pt 5d."], "values": {"filled_shells": {"Pd 4d": {"electrons_per_atom": 9.5, "centre_eV": -2.01, "lower_mark_eV": -4.4, "upper_mark_eV": -0.6}, "Pt 5d": {"electrons_per_atom": 9.2, "centre_eV": -2.23, "lower_mark_eV": -4.9, "upper_mark_eV": -0.6}, "Ag 4d": {"electrons_per_atom": 9.8, "centre_eV": -4.34, "lower_mark_eV": -5.5, "upper_mark_eV": -2.2}}, "states_at_the_fermi_level_per_eV_per_atom": 0.35, "mean_states_per_eV_per_atom_in_ranges_from_the_fermi_level": {"−1.5 to 0 eV": 1.46, "−0.3 to 0 eV": 0.46, "0 to 0.3 eV": 0.33, "0 to 1.5 eV": 0.29}, "shares_at_the_fermi_level_percent": {"Pd 4d": 46, "Pt 5d": 12, "Ag 4d": 9, "the rest": 33}, "states_at_the_fermi_level_per_eV_per_atom_of_its_element": {"Pd 4d": 0.39, "Pt 5d": 0.52, "Ag 4d": 0.06}}, "structure": {"cell": {"a": 3.965, "b": 8.157, "c": 11.886}, "sites": [["Pd", "2a", 0, 0, 0], ["Pd", "4i", 0, 0, 0.3356], ["Pd", "4j", 0.5, 0, 0.1681], ["Pt", "2d", 0.5, 0, 0.5], ["Ag", "4h", 0, 0.2524, 0.5], ["Ag", "8l", 0, 0.2488, 0.1669]], "relaxed_in": "r²SCAN", "starting_structure": "a calculated one from the Alexandria database"}, "ground_state": {"method": "r²SCAN", "program": "our DFT code", "energy_above_hull_meV_per_atom": 30, "magnetic_order": "none"}, "notes_on_the_results": {"notes": ["Within 1.5 eV of the Fermi level the density of states, per eV and atom and averaged over about 0.1 eV, is highest (2.28) at −0.75 eV. Within 1.5 eV of the Fermi level it is lowest (0.22) at the upper end of that range."]}, "run_times": {"this_property": ["Our DFT code, r²SCAN single point with density of states (12 atoms, 10×10×10 k-mesh, 18×18×18 k-mesh for the density of states): 3.1 min on 16 vCPUs (Intel Xeon)."]}}